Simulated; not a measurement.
{"formula": "YCuW2O8", "space_group": "P-1", "property": "point defect", "of": {"defect": "F on O's site", "site": ["O", "2i", 0.4906, 0.2662, 0.0717]}, "method": {"name": "HSE06 supercell at one k-point, with the atoms held where r²SCAN left them after a search in PBEsol, and corrected for its size", "program": "VASP 6.6.1, with our DFT code for the band gap and the permittivities, and pydefect 0.10.1 for the correction"}, "notes": ["Only the nearest neighbours are listed, so longer bonds may be left out.", "The remaining notes are on the crystal's structure and ground state.", "A real form can lie above another if it is made at high pressure or temperature. DFT can also misrank two forms, as r²SCAN puts rutile above anatase, and hcp Co above bcc.", "r²SCAN binds monovalent Cu in oxides too weakly against divalent Cu and the metal, by about 0.1 eV for each Cu atom in our test against measurement. So it makes Cu₂O unstable against CuO and Cu, though the real one is stable.", "r²SCAN puts Cu's and Ag's filled d levels too high, so such a compound's gap is typically 0.8 to 1.5 eV too narrow, and can close."], "caution": "Some of these results are doubtful; see the notes after them.", "structure": {"cell": {"a": 4.999, "b": 6.013, "c": 6.038, "alpha": 109.62, "beta": 91.91, "gamma": 113.13}, "sites": [["Y", "1a", 0, 0, 0], ["Cu", "1f", 0.5, 0, 0.5], ["W", "2i", 0.2439, 0.4799, 0.6714], ["O", "2i", 0.007, 0.255, 0.7868], ["O", "2i", 0.0323, 0.6935, 0.6685], ["O", "2i", 0.457, 0.2958, 0.5242], ["O", "2i", 0.4906, 0.2662, 0.0717]], "relaxed_in": "r²SCAN", "starting_structure": "a calculated one from the Materials Project"}, "values": {"host_band_gap_eV": 2.36, "stable_charges": [1, 0], "transition_levels": [{"charges": "+1/0", "above_valence_band_eV": 1.15, "below_conduction_band_eV": 1.21}]}, "ground_state": {"method": "r²SCAN", "program": "our DFT code", "energy_above_hull_meV_per_atom": 21, "magnetic_order": "none"}, "notes_on_the_results": {"notes": ["Charges from +1 to −1 were calculated, in a supercell of 72 atoms whose images lie 10.0 Å apart. There, at one mean-value k-point, away from Γ, VASP relaxed eleven defect structures with PBEsol, and then, with r²SCAN, the best at each charge that the defect held. A relaxation stops, often at its first step in the second functional, once it is predicted to gain under 4 meV more in the first or 8 meV in the second, and that gain is counted. One that runs out of steps may have up to 50 meV left. The size correction (after Kumagai and Oba) uses a static permittivity of 12 to 23 by axis. Of three sites it is on the one that is lowest at a charge of +1, by 0.28 and 0.53 eV in PBEsol. Its other charges were started only there, and on another site its levels may differ. Of the four sites that O has, only three were calculated.", "VASP then ran HSE06 on two of the defect's structures and on the perfect cell, with the atoms held. Those are the states that were stable in r²SCAN or might become so, and the hybrid hasn't tested any other charge. The valence-band top is the perfect cell's highest level, moved by r²SCAN's step from its k-point to the true top, and the gap of 2.4 eV is HSE06's by our DFT code. These values leave out spin–orbit coupling, which narrows the ground state's gap by 0.03 eV.", "As the Fermi level rises through the gap, the defect's charge goes from +1 to 0. (+1/0) lies 1.15 eV above the valence-band top and 1.21 eV below the conduction-band bottom. No negative state was found to be stable in the gap.", "Counting from the valence-band top, the study from r²SCAN's energies, in the same gap, has (+1/0) at 1.42 eV.", "At a charge of +1, it has 1 W at 1.98 Å and 1 Y at 2.36 Å, where O had 1 W at 1.78 Å and 1 Y at 2.27 Å. At a charge of 0, with one unpaired electron and 79% of the atoms' spin on one W, it has 1 W at 2.04 Å and 1 Y at 2.27 Å, where O had 1 W at 1.78 Å and 1 Y at 2.27 Å.", "At a charge of −1 the extra electrons spread widely from each of the search's usual starting structures that settled in PBEsol, whose conduction band lies too low. So three distorted starting structures were relaxed again at a k-point where that band lies 0.18 eV higher. None gave a settled structure with those electrons localised in the gap. A DX centre isn't ruled out.", "The remaining notes are on the crystal's structure and ground state.", "Another structure of this formula, a measured one (COD 2002699) in space group P2/c, lies 6 meV per atom below the crystal."], "on_the_method": {"known_error": "Twenty donors' levels were 0.13 eV from measured ones on average, but the eight deeper than 0.1 eV were 0.3 off and the worst 1.2."}}, "run_times": {"this_property": ["Our DFT code, r²SCAN single point (12 atoms, 64 k-points): 11 s on 4 vCPUs (Intel Xeon).", "Our DFT code, HSE06 single point with band energies (12 atoms, 120 k-points, bands at 4 k-points): 2.4 min on 16 vCPUs (Intel Xeon).", "Our DFT code, r²SCAN single point with band energies (12 atoms, 150 k-points, bands at 4 k-points): 19 s on 4 vCPUs (Intel Xeon).", "Our DFT code, r²SCAN DFPT Γ-point phonons, permittivity and Born charges with their ground state (12 atoms, 120 k-points, further k-points of its own for the field's response): 53 s on 16 vCPUs (AMD EPYC).", "pydefect, finite-size charge corrections, 12 runs: 1 to 3 s each on 4 vCPUs, summing to 26 s.", "Its runs, timed or not, include those on the perfect crystal, and the semilocal search for the defect's structures."]}}